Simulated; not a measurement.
{"formula": "SrSi7N10", "space_group": "Pc", "property": "point defect", "of": {"defect": "P on Si's site", "site": ["Si", "2a", 0.6548, 0.3805, 0.2811]}, "method": {"name": "r²SCAN supercell at one k-point, searched from several starting structures in PBEsol, relaxed in VASP, given its energies by single points in our DFT code, corrected for its size, and set against HSE06's band edges", "program": "VASP 6.6.1 for the supercells' structures, with our DFT code for their energies, our DFT code for the band edges and the permittivity, and pydefect 0.10.1 for the correction", "known_error": "Twenty donors' levels were 0.15 eV from measured ones on average, but the seven deeper than 0.1 eV were 0.4 off and the worst 1.4; formation energies were 0.5 eV off for Schottky and Frenkel pairs, nearly all in halides, and a like calculation of neutral oxygen vacancies was 0.8 eV off. All those tests but the oxygen vacancies' had VASP's energies for the supercells, and not our DFT code's. The cells weren't relaxed again in our DFT code, which would usually change the energies only slightly."}, "notes": ["The remaining notes are on the crystal's structure and ground state.", "The gap in r²SCAN is typically 20 to 30% too narrow, by our tests."], "caution": "Some of these results are doubtful; see the notes after them.", "structure": {"cell": {"a": 6.835, "b": 6.729, "c": 9.61, "beta": 106.11}, "sites": [["Sr", "2a", 0.005, 0.0507, 0.0054], ["Si", "2a", 0.1015, 0.3761, 0.3556], ["Si", "2a", 0.2852, 0.3654, 0.6721], ["Si", "2a", 0.4121, 0.0258, 0.3372], ["Si", "2a", 0.467, 0.3708, 0.9773], ["Si", "2a", 0.5972, 0.0267, 0.649], ["Si", "2a", 0.6548, 0.3805, 0.2811], ["Si", "2a", 0.8419, 0.395, 0.5913], ["N", "2a", 0.0635, 0.3821, 0.532], ["N", "2a", 0.2037, 0.156, 0.3335], ["N", "2a", 0.2471, 0.416, 0.8405], ["N", "2a", 0.3827, 0.1317, 0.6879], ["N", "2a", 0.4524, 0.4619, 0.1411], ["N", "2a", 0.5043, 0.1175, 0.9931], ["N", "2a", 0.6319, 0.1298, 0.3006], ["N", "2a", 0.6644, 0.4986, 0.4406], ["N", "2a", 0.7952, 0.1659, 0.6437], ["N", "2a", 0.872, 0.422, 0.2263]], "relaxed_in": "r²SCAN", "starting_structure": "a calculated one from the Materials Project"}, "values": {"host_band_gap_eV": 5.32, "stable_charges": [1, -1], "further_charges_may_be_stable": true, "transition_levels": [{"charges": "+1/-1", "above_valence_band_eV": 4.16, "below_conduction_band_eV": 1.16}], "formation_energy_with_fermi_level_at_valence_band_top_eV": {"+1": -1.6, "-1": 6.72}, "formation_energy_with_fermi_level_in_mid_gap_eV": 1.06, "growth_for_these_energies": {"favours_the_defect": "most", "chemical_potentials_from_elements_at_0_K_eV": {"P": -0.35, "Si": -1.49}, "in_equilibrium_with": ["the phases into which the crystal would decompose, in its place", "solid Si₃N₄ from the Materials Project", "solid Sr₂Si₅N₈ from the Materials Project", "solid Sr₃P₄ from the Materials Project", "solid SrP₂N₄ from the Materials Project"]}}, "ground_state": {"method": "r²SCAN", "program": "our DFT code", "energy_above_hull_meV_per_atom": 16, "magnetic_order": "none"}, "notes_on_the_results": {"notes": ["Charges from +1 to −3 were calculated, in a supercell of 72 atoms whose images lie 9.6 Å apart. There, at one mean-value k-point, away from Γ, VASP relaxed 22 defect structures with PBEsol, and then, with r²SCAN, the best at each charge that the defect held. A relaxation stops, often at its first step in the second functional, once it is predicted to gain under 4 meV more in the first or 8 meV in the second, and that gain is counted. One that runs out of steps may have up to 50 meV left. The size correction (after Kumagai and Oba) uses a static permittivity of 9 to 25 by axis. Of three sites it is on the one that is lowest at a charge of +1, by 0.04 and 0.09 eV in PBEsol. Its other charges were started only there, and on another site its levels may differ. Of the seven sites that Si has, only three were calculated.", "Aligned by the mean electrostatic potential, HSE06's valence-band top lies 0.64 eV below r²SCAN's, and its conduction-band bottom 0.11 eV above r²SCAN's, whose gap is 4.57 eV with the supercell's settings. Unless it is said below, a deep level stays put while those edges move, so its depth changes by that edge's shift.", "The formation energies and levels are from single points in our DFT code with r²SCAN, at the same k-point, on the structures that VASP relaxed: the perfect cell's and the defect's at charges of +1, 0, −1, −2 and −3. The elements' energies are our DFT code's too, as the chemical potentials are. The structures, the spins, the orbitals that decide which states count, the trapped electron's binding and the relaxation that follows a capture are VASP's. So are r²SCAN's own gap and band edges above.", "The level (+1/−1) is where those two charges cross, but the charge 0 may be stable between them, since the search for a trapped electron found only one that has at most a quarter of its orbital on any one atom, and whose depth this method can't give. Such a carrier can still be a small polaron that one atom shares with its neighbours. By r²SCAN or r²SCAN+rVV10, with the self-interaction taken out, most that we examined had over two thirds of their orbital on seven atoms. The charge of −1 may not be stable at all, since the state at a charge of 0 may lie lower.", "At a charge of +1, it has 4 N at 1.64 Å, where Si had 4 N at 1.72 Å. At a charge of −1, it has 3 N at 1.59 to 1.72 Å, where Si had 4 N at 1.72 Å (of which 1 N is now 3.00 Å away), and lies 0.9 Å off the site. At a charge of −3, it has 3 N at 1.69 Å, where Si had 4 N at 1.72 Å (of which 1 N is now 2.93 Å away), and one N atom has moved 1.3 Å away from the defect's site.", "These energies put the crystal 16 meV per atom above its competing phases of other formulas, which is within the functional's error, so it is taken as level with them, which narrows the chemical potentials' range or fixes them.", "The following capture's numbers are only for information, and aren't settled, since the energy of one of its two charges isn't. At a charge of −3 the defect can capture a hole from the valence-band top, which frees 4.83 eV. The atoms then move, by 16.3 amu^½ Å in mass-weighted distance, and give 1.98 eV to phonons, so the emission peaks at 2.85 eV. By the forces that set off that motion, the phonons' mean energy is 61 meV, and so the Huang–Rhys factor is 32. That makes the band 0.82 eV wide at half its height in the cold, and 0.90 eV at 300 K. The two states' parabolas cross 1.0 eV up, which is the classical barrier to capture without light. Any error in HSE06's gap passes into these energies. This capture is at the level (−2/−3), 4.83 eV above the valence-band top and 0.49 eV below the conduction-band bottom. That isn't among the levels above, since the state at a charge of −2 misses being stable by 0.12 eV where it comes nearest. In that state, with one unpaired electron and 45% of the atoms' spin on one P, one N and one Si, it has 3 N at 1.61 to 1.82 Å, where Si had 4 N at 1.72 Å (of which 1 N is now 3.06 Å away), and lies 1.0 Å off the site.", "These further numbers aren't settled. A state at a charge of 0 isn't counted, since a carrier might trap itself more deeply. If it is counted, then by r²SCAN's own states, at +1, 0, −1, −2 and −3, the metastable (+1/0) lies 0.54 eV below the conduction-band bottom. At a charge of 0 the search for a trapped electron found one that is bound by 1.04 eV, but only 18% of it lies on its leading atom. The distortion that traps the electron costs 1.98 eV, so that its light would peak at 2.30 eV.", "At a charge of −3, but for the move of the conduction-band bottom to HSE06's, electrons are bound hardly more deeply than in the perfect crystal, if at all, and may lie on the host. So that charge isn't counted. Whether a charge more negative than −1 is stable isn't known, since that turns on an energy that this method can't give.", "These numbers aren't settled, and are only for information. With the Fermi level at the valence-band top, the formation energy came out at 11.79 eV at a charge of −2 and 16.62 eV at −3. Counted from the valence-band top, the runs put the level (−1/−3) at 4.95 eV.", "N₂ is taken as no richer than at 1000 K and 1 bar, and all else is at 0 K. With the Fermi level less than 1.60 eV above the valence-band top its energy is below zero, so it would form until it had pushed the Fermi level back.", "Only the nearest neighbours are listed, so longer bonds may be left out. HSE06 often makes so wide a gap too narrow, by a few tenths of an eV or, in the widest, by over 2 eV, so levels may lie further from one edge or both than is given, and one just inside the true gap may be missed. The edges' error also passes into the formation energies of charged states, and of those with a shallow or localised carrier."]}, "run_times": {"this_property": ["Our DFT code, r²SCAN single point (36 atoms, 24 k-points): 22 s on 4 vCPUs (AMD EPYC).", "Our DFT code, HSE06 single point with band energies (36 atoms, 12 k-points, bands at 1 k-point): 1.8 min on 16 vCPUs (AMD EPYC).", "Our DFT code, r²SCAN single point with band energies (36 atoms, 48 k-points, bands at 4 k-points): 13 s on 16 vCPUs (AMD EPYC).", "Our DFT code, r²SCAN DFPT Γ-point phonons, permittivity and Born charges with their ground state (36 atoms, 24 k-points, further k-points of its own for the field's response): 1.7 min on 16 vCPUs (AMD EPYC).", "pydefect, finite-size charge corrections, 33 runs: 2 to 4 s each on 4 vCPUs (AMD EPYC), summing to 91 s.", "Our DFT code, r²SCAN single point, 6 runs (72 atoms, 1 k-point): from 26 s to 41 s (charged cell) on 4 vCPUs (Intel Xeon), summing to 3.3 min.", "Its runs, timed or not, include those on the perfect crystal, and any on an element, but not those behind its hull of competing phases."]}}